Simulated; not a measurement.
{"formula": "ZnGeAs2", "space_group": "I-42d", "property": "sound speeds, the Debye temperature, and rough estimates of the thermal conductivity", "method": {"name": "Christoffel's equation for sound, starting from the crystal as relaxed in rev-vdW-DF2", "program": "VASP 6.6.1", "run_in": "rev-vdW-DF2", "by_quantity": ["Debye temperature, longitudinal speed of sound, transverse speed of sound: rev-vdW-DF2, from the elastic constants"], "in_general": "The elastic constants, from strained cells in the ground state's own method, give the speeds and the Debye temperature. Cahill's model gives the conductivity of a glass, and Slack's formula a rough one for the crystal, with no scattering calculated and the anharmonicity guessed from Poisson's ratio. In our test on 51 measured crystals, with r²SCAN's elastic constants, Slack's was typically off by a factor of 2.6, either way. The ground state's own program gives the stresses. Our own scripts fit the elastic constants to them, and apply the published formulas."}, "structure": {"cell": {"a": 5.713, "c": 11.293}, "sites": [["Zn", "4a", 0, 0, 0], ["Ge", "4b", 0, 0, 0.5], ["As", "8d", 0.2494, 0.25, 0.125]], "relaxed_in": "rev-vdW-DF2", "starting_structure": "a measured one from the Crystallography Open Database"}, "values": {"longitudinal_sound_speed_of_a_polycrystal_in_km/s": 4.64, "shear_sound_speed_of_a_polycrystal_in_km/s": 2.69, "Debye_mean_of_the_sound_speeds_in_km/s": 2.96, "highest_sound_speed_in_any_direction_in_km/s": 4.95, "lowest_sound_speed_in_any_direction_in_km/s": 2.21, "acoustic_impedance_of_a_polycrystal_in_MRayl": 24.1, "Debye_temperature_from_the_elastic_constants_in_K": 310, "least_lattice_thermal_conductivity_at_300_K_by_Cahill's_model_in_W/(m_K)": 0.64, "lattice_thermal_conductivity_at_300_K_by_Slack's_formula_in_W/(m_K)": null}, "notes_on_the_results": {"notes": ["Sound, from the elastic constants by VASP's rev-vdW-DF2: in a polycrystal 4.64 km/s lengthwise and 2.69 in shear, from a bulk modulus of 61.6 GPa, a shear modulus of 37.7 GPa and a density of 5.19 g/cm³. Its acoustic impedance is 24.1 MRayl.", "The three waves' speeds in km/s are 4.29, 3.08 and 3.05 along a; 4.28, 3.08 and 3.08 along c. Over all directions they range from 2.21 to 4.95.", "Debye temperature: 310 K, from a mean speed of 2.96 km/s, which is over the single crystal's directions and weights the slowest waves most.", "Cahill's model gives 0.64 W/(m K) at 300 K for the conductivity that its lattice would have as a glass, which is roughly the least that it could have.", "In rev-vdW-DF2 it is a metal, whose electrons carry and scatter heat, so Slack's estimate is left out."]}, "run_times": {"this_calculation": ["The learned potential PET-OMat, finite-difference Hessian to precondition DFT's relaxation, 4 runs (8 atoms): 9 to 13 s each on 4 vCPUs (Intel Xeon), summing to 42 s.", "VASP, rev-vdW-DF2 relaxation in a fixed cell for the elastic constants, 4 runs (8 atoms, 12×12×12 k-mesh, 3 steps): 12 to 52 min each on 16 vCPUs, summing to 2.0 h.", "Together these used 32 vCPU-hours."]}}